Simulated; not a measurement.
{"formula": "Cs6PoO6", "space_group": "R-3", "property": "relaxed structure and formation energy", "method": {"name": "r²SCAN", "program": "our DFT code", "known_error": "On oxides and halides in our tests, it missed measured formation enthalpies by 0.07 eV per atom and volumes by 1% on average."}, "notes": ["A learned potential took the relaxation's first steps, and DFT finished it. No distortion of lower symmetry was looked for, except any that an order of spins or orbitals brings, so the crystal may be unstable against one.", "The values with spin–orbit coupling rest on a further run, with no atom moved. All the others leave it out. In our tests on six compounds, our DFT code and VASP differed by 0.01 eV per atom on average in the coupling's effect on the formation energy.", "The hull is built from a list of measured and predicted phases of these elements, in the same method. Most of those were relaxed by a learned potential and then loosely by DFT, which in a few left the potential's cell as it was.", "Without spin–orbit coupling, which lowers free atoms of Tl, Pb, Bi and Po, the cohesive energy is too high.", "The density takes Po's mass number as 209.", "The formation energy is relative to bcc Cs, simple cubic Po and O₂ molecules.", "Our list of phases has no other structure of this formula, so none was compared.", "Nearly all the compounds of Po from which the hull is built are copies of like elements' compounds, so a missing competing phase is likelier than usual.", "Polonium has no stable isotope, so this crystal is radioactive."], "caution": "Some of these results are doubtful; see the notes after them.", "values": {"formation_energy_eV_per_atom": -1.316, "energy_above_hull_meV_per_atom": 0, "cohesive_energy_eV_per_atom": 3.11, "band_gap_eV": 1.78, "gap_is_direct": true, "least_direct_gap_eV": 1.78, "density_g_per_cm3": 5.67, "volume_Å3_per_atom": 24.83, "magnetic_order": "none", "formation_energy_with_spin_orbit_eV_per_atom": -1.263, "band_gap_with_spin_orbit_eV": 1.8, "least_direct_gap_with_spin_orbit_eV": 1.8, "dimensions_of_bonding": 3, "is_polar": false, "nearest_neighbours_Å": {"Po–O": 2.09, "Cs–O": 2.84}, "neighbours": {"Cs": "5 O (4 at 2.84 to 2.99 and 1 at 3.57 Å)", "Po": "6 O at 2.09 Å [PoO₆ octahedron]", "O": "1 Po at 2.09 Å and 5 Cs (4 at 2.84 to 2.99 and 1 at 3.57 Å)"}, "shortest_distances_of_other_pairs_Å": {"Cs–Cs": 3.92, "Cs–Po": 3.99}, "lowest_mixture_of_other_formulas": [{"formula": "Cs4PoO4", "space_group": "P-1", "share_of_atoms": 0.692, "formation_energy_eV_per_atom": -1.371, "structure_is_by_analogy": true}, {"formula": "Cs2O2", "space_group": "Immm", "share_of_atoms": 0.308, "formation_energy_eV_per_atom": -1.144, "structure_is_from": "the Materials Project"}], "energy_above_that_mixture_meV_per_atom": -15}, "structure": {"cell": {"a": 10.699, "c": 9.771}, "sites": [["Cs", "18f", 0.0465, 0.2455, 0.6699], ["Po", "3a", 0, 0, 0], ["O", "18f", 0.0281, 0.1721, 0.1236]], "relaxed_in": "r²SCAN", "before_relaxation": {"source": "a guess, made by putting other elements into another crystal's structure, with its cell estimated from like compounds, by learned potentials and a fit to DFT's volumes", "space_group": "R-3", "cell": {"a": 10.601, "c": 9.662}, "sites": [["Cs", "18f", 0.0465, 0.2445, 0.666], ["Po", "3a", 0, 0, 0], ["O", "18f", 0.0289, 0.174, 0.1251]]}}, "notes_on_the_results": {"notes": ["The relaxed crystal is itself among the listed phases, one built by analogy with a form of Li₆TeO₆.", "No moments survive from a start with parallel spins.", "The band gap is direct, at Γ.", "Spin–orbit coupling narrows the gap in r²SCAN little, if at all. In our tests on such compounds of Pb, Bi or Po, that gap was typically 20 to 30% narrower than HSE06's, which may itself be too wide."]}, "run_times": {"relaxation_and_ground_state": ["The learned potential PET-MAD, first guess at the structure, which DFT may not use (13 atoms): 11 s on 4 vCPUs (Intel Xeon).", "Our DFT code, r²SCAN single point, 3 runs (13 atoms): from 8 s (3×3×3 k-mesh) to 33 s (54 k-points, spin-polarised) on 4 vCPUs (Intel Xeon), summing to 60 s.", "Our DFT code, r²SCAN relaxation (13 atoms, 54 k-points, 5 steps): 15 s on 16 vCPUs (Intel Xeon).", "Our DFT code, r²SCAN single point with band energies, 2 runs (13 atoms, 54 k-points): 18 s (bands at 11 k-points) and 31 s (bands at 32 k-points) on 4 vCPUs (Intel Xeon).", "Our DFT code, r²SCAN+SOC single point with band energies (13 atoms, 3×3×3 k-mesh, bands at 8 k-points): 24 s on 16 vCPUs (Intel Xeon).", "Together these used 18 vCPU-minutes."]}}